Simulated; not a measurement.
{"formula": "Co3(SeO3)3·H2O", "space_group": "P-1", "property": "effective masses", "method": {"name": "r²SCAN+U without spin–orbit coupling or phonons, as the bare bands' conductivity masses, averaged over each edge's carriers at 300 K", "program": "The DFT code and BoltzTraP2 26.3.1"}, "notes": ["A carrier's mass is the harmonic mean over directions.", "The distance to the next band is the least at one k-point, among the states within 0.1 eV of the edge.", "The moments are held in their order, which a real crystal may have lost at 300 K. Another order, even of nearly the same energy, can halve or double a heavy mass.", "Values are capped at 50 mₑ. A heavier mass is only rough, and the interpolation's noise can make it far too light.", "These masses can depend strongly on the U, and with the same U two codes differed by a quarter in one of our tests. Real carriers in such a crystal may hop as small polarons, which are left out.", "The remaining notes are on the crystal's structure and ground state.", "In our tests on oxides, the gap in r²SCAN with a U missed measured ones by 0.5 eV on average, and was about as often too wide as too narrow.", "r²SCAN+U can choose the wrong magnetic order, or give one to a crystal that really has none."], "caution": "Some of these results are doubtful; see the notes after them.", "values": {"electron_mass_mₑ": "over 50", "electron_masses_by_direction_mₑ": {"at 19° from [1−11]": "over 50", "at 15° from [011]": "over 50", "at 5° from [11−1]": "over 50"}, "electron_density_of_states_mass_mₑ": 19, "effective_density_of_conduction_states_at_300_K_per_cm3": 2.1e+21, "distance_to_the_next_conduction_band_of_its_spin_eV": 0.02, "hole_mass_mₑ": 20, "hole_masses_by_direction_mₑ": {"at 5° from [11−1]": 9.5, "at 15° from [1−11]": 35, "at 10° from [1−1−1]": "over 50"}, "hole_density_of_states_mass_mₑ": 12, "effective_density_of_valence_states_at_300_K_per_cm3": 1.1e+21, "distance_to_the_next_valence_band_of_its_spin_eV": 0.0}, "structure": {"cell": {"a": 8.121, "b": 8.27, "c": 8.54, "alpha": 69.28, "beta": 62.95, "gamma": 67.54}, "sites": [["Co", "1a", 0, 0, 0], ["Co", "1h", 0.5, 0.5, 0.5], ["Co", "2i", 0.1538, 0.5368, 0.2978], ["Co", "2i", 0.2168, 0.3559, 0.8896], ["H", "2i", 0.4455, 0.3084, 0.0999], ["H", "2i", 0.4612, 0.6238, 0.814], ["Se", "2i", 0.0675, 0.7324, 0.7375], ["Se", "2i", 0.2966, 0.1694, 0.5629], ["Se", "2i", 0.3248, 0.8283, 0.2007], ["O", "2i", 0.0354, 0.4457, 0.1735], ["O", "2i", 0.0463, 0.195, 0.065], ["O", "2i", 0.0976, 0.3269, 0.5269], ["O", "2i", 0.1968, 0.7861, 0.1138], ["O", "2i", 0.2091, 0.0203, 0.7475], ["O", "2i", 0.2884, 0.6027, 0.7427], ["O", "2i", 0.3102, 0.6395, 0.3731], ["O", "2i", 0.3661, 0.2886, 0.6425], ["O", "2i", 0.4181, 0.3721, 0.1913], ["O", "2i", 0.4487, 0.2259, 0.9538]], "relaxed_in": "r²SCAN+U (U = 2.3 eV on Co)", "starting_structure": "a measured one from the Crystallography Open Database"}, "ground_state": {"method": "r²SCAN+U", "program": "dft", "energy_above_hull_meV_per_atom": 0, "magnetic_order": "antiferromagnetic"}, "notes_on_the_results": {"notes": ["Electrons: 110 mₑ at 19° from [1−11], 250 at 15° from [011] and 630 at 5° from [11−1], with a harmonic mean of 200. Their density-of-states mass, with all bands and valleys, is 19.4 mₑ. At the edge's own wavevector, the next band of its spin lies 0.06 eV higher. Among the states within 0.1 eV of the edge, that vertical distance falls to about 0.02 eV.", "Holes: 9.54 mₑ at 5° from [11−1], 35.3 at 15° from [1−11] and 73 at 10° from [1−1−1], with a harmonic mean of 20.4. Their density-of-states mass, with all bands and valleys, is 12.5 mₑ. At the edge's own wavevector, the next band of its spin lies 0.05 eV lower. Among the states within 0.1 eV of the edge, that vertical distance falls to zero.", "The magnetic cell is twice as large as the crystal's primitive cell. That folds the bands, so the next band can be the same one, brought from another wavevector.", "The interpolation failed our checks on a uniform k-mesh of 72 points, so these masses are from one of 168, with any finer points near the band edges."], "on_the_method": {"known_error": "We have no test on magnets or on bands as narrow as its electrons' and holes', whose masses depend strongly on the functional and the U, and whose real carriers often hop as small polarons."}}, "run_times": {"this_property": ["r²SCAN+U single point with band energies, 16 runs (72 atoms, 48 k-points, spin-polarised): from 2.0 min (bands at 37 k-points) to 7.5 min (bands at 160 k-points) on 16 vCPUs (AMD EPYC), summing to 91 min.", "BoltzTraP2, band interpolation and Boltzmann transport, 2 runs (72 atoms, 42 bands): 5 s (148 irreducible k-points) and 12 s (706 irreducible k-points) on 4 vCPUs (AMD EPYC).", "Together these used 24 vCPU-hours."]}}